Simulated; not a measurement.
{"formula": "LaYTe3", "space_group": "Cmcm", "property": "point defect", "of": {"defect": "interstitial H"}, "method": {"name": "DD-RSH-CAM supercell at one k-point, with the atoms held where r²SCAN+rVV10 left them after a search in PBEsol, and corrected for its size", "program": "VASP 6.6.1, with our DFT code for the band gap and the permittivities, and pydefect 0.10.1 for the correction", "known_error": "Hydrogen's levels were 0.13 eV from measured ones on average in eight semiconductors."}, "notes": ["Charges from +1 to −1 were calculated, in a supercell of 50 atoms whose images lie 10.9 Å apart. There, at one mean-value k-point, away from Γ, VASP relaxed twelve defect structures with PBEsol, and then, with r²SCAN+rVV10, the best at each charge that the defect held. A relaxation stops, often at its first step in the second functional, once it is predicted to gain under 4 meV more in the first or 8 meV in the second, and that gain is counted. One that runs out of steps may have up to 50 meV left. The size correction (after Kumagai and Oba) uses a static permittivity of 17 to 20 by axis.", "Only its likeliest places were calculated, so a lower one may have been missed. Only the nearest neighbours are listed, so longer bonds may be left out.", "The remaining notes are on the crystal's structure and ground state.", "With spin–orbit coupling a gap in r²SCAN+rVV10 is usually too narrow, so it needn't be nearer the real one than the gap without."], "caution": "Some of these results are doubtful; see the notes after them.", "structure": {"cell": {"a": 4.362, "b": 14.216, "c": 10.85}, "sites": [["La", "4c", 0, 0.25, 0.25], ["Y", "4a", 0, 0, 0], ["Te", "4c", 0, 0.9134, 0.25], ["Te", "8f", 0, 0.3549, 0.562]], "relaxed_in": "r²SCAN+rVV10", "starting_structure": "a calculated one from the Alexandria database"}, "values": {"host_band_gap_eV": 0.61, "stable_charges": null, "transition_levels": [{"charges": "+1/-1", "above_valence_band_eV": null, "below_conduction_band_eV": null}]}, "ground_state": {"method": "r²SCAN+rVV10", "program": "our DFT code", "energy_above_hull_meV_per_atom": 5, "magnetic_order": "none"}, "notes_on_the_results": {"notes": ["VASP then ran DD-RSH-CAM on two of the defect's structures and on the perfect cell, with the atoms held. Those are the states that were stable in r²SCAN or might become so, and the hybrid hasn't tested any other charge. The valence-band top is the perfect cell's highest level, moved by r²SCAN's step from its k-point to the true top, and the gap of 0.6 eV is DD-RSH-CAM's by our DFT code. These values leave out spin–orbit coupling, which narrows the ground state's gap by 0.17 eV. DD-RSH-CAM's share of exact exchange falls from 100% at short range to 11% at long range, which is the inverse of the crystal's electronic permittivity, and is half way between at 0.4 Å.", "As the Fermi level rises through the gap, the defect's charge seems to go from +1 to −1. (+1/−1) isn't settled: at a charge of 0, its electron might trap itself in so polar a crystal, and no distortion that would trap it was calculated. Whatever that state's energy, the charges +1 and −1 cross 0.37 eV above the valence-band top and 0.24 eV below the conduction-band bottom, so the donor level is at least that deep. The charge of −1 may not be stable at all, since the state at a charge of 0 may lie lower.", "Counting from the valence-band top, the study from r²SCAN+rVV10's energies, in HSE06's gap of 0.6 eV, has (+1/−1) at 0.27 eV. That puts (+1/−1) 0.29 eV below HSE06's conduction-band bottom.", "At a charge of +1, it has 1 Te at 1.69 Å. At a charge of −1, it has 1 Y at 2.04 Å and 1 La at 2.21 Å.", "Much of the conduction-band bottom lies on La, whose 4f levels r²SCAN+rVV10 misplaces, so the defect's levels are less sure than usual.", "The remaining notes are on the crystal's structure and ground state.", "In r²SCAN+rVV10, a gap as narrow as this crystal's is often half the real one, or less."]}, "run_times": {"this_property": ["Our DFT code, r²SCAN DFPT permittivity and Born charges with their ground state (10 atoms, 108 k-points, further k-points of its own for the field's response): 87 s on 16 vCPUs (AMD EPYC).", "Our DFT code, RPA@r²SCAN dielectric matrix at one q-point with its ground state (10 atoms, 3 k-points, 1,403 empty bands, 150 eV screening cutoff): 32 s on 16 vCPUs (AMD EPYC).", "Our DFT code, DD-RSH-CAM single point (10 atoms, 48 k-points): 3.4 min on 16 vCPUs (AMD EPYC).", "Our DFT code, DD-RSH-CAM's screened stand-in single point with band energies (10 atoms, 48 k-points, bands at 1 k-point): 2.6 min on 16 vCPUs (AMD EPYC).", "Our DFT code, r²SCAN single point, 2 runs (10 atoms): 12 s (48 k-points) and 18 s (108 k-points) on 4 vCPUs (AMD EPYC).", "Our DFT code, r²SCAN single point with band energies (10 atoms, 80 k-points, bands at 102 k-points): 14 s on 16 vCPUs (AMD EPYC).", "Our DFT code, r²SCAN single point with band energies (10 atoms, 80 k-points, bands at 19 k-points): 16 s on 4 vCPUs (AMD EPYC).", "Our DFT code, HSE06 single point with band energies (10 atoms, 48 k-points, bands at 1 k-point): 4.0 min on 16 vCPUs (AMD EPYC).", "Our DFT code, r²SCAN single point with band energies (10 atoms, 81 k-points, bands at 4 k-points): 12 s on 4 vCPUs (AMD EPYC).", "Our DFT code, r²SCAN DFPT Γ-point phonons, permittivity and Born charges with their ground state (10 atoms, 108 k-points, further k-points of its own for the field's response): 1.9 min on 16 vCPUs (AMD EPYC).", "pydefect, finite-size charge corrections, 14 runs: 2 to 3 s each on 4 vCPUs (AMD EPYC), summing to 37 s.", "Its runs, timed or not, include those on the perfect crystal, and the semilocal search for the defect's structures."]}}